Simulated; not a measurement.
{"formula": "Li2Cu2NpTe4", "space_group": "C2/m", "property": "relaxed structure and formation energy", "method": {"name": "r²SCAN+rVV10", "program": "dft", "known_error": "On compounds of Pa to Cm in our tests, with or without rVV10, it missed over 50 measured formation enthalpies by 0.07 to 0.08 eV per atom and 147 volumes by 2.2% on average."}, "notes": ["A learned potential took the relaxation's first steps, and DFT finished it. No distortion of lower symmetry was looked for, except any that an order of spins or orbitals brings, so the crystal may be unstable against one.", "The values with spin–orbit coupling rest on a further run, with no atom moved and the spins started along c. All the others leave it out. With Pa to Cm we haven't tested the coupling's effect on the formation energy against measurement, and it can differ much between functionals and between programs.", "The hull is built from a list of measured and predicted phases of these elements, in the same method. Most of those were relaxed by a learned potential and then loosely by DFT, which in a few left the potential's cell as it was.", "In our tests the cohesive energies of 22 transition metals missed by 0.4 eV per atom on average, and a compound carries its elements' errors in proportion.", "In our tests the cohesive energies of Th to Cm missed by up to 1 eV per atom.", "The states at the Fermi level are averaged over about 0.1 eV.", "A label such as Te1 counts that element's sites, in the structure's order.", "The formation energy is relative to bcc Li, fcc Cu, α-Np and trigonal Te.", "Our list of phases has no other structure of this formula, so none was compared.", "A partly filled 5f shell has several states in r²SCAN, and a calculation can end in one that is up to 0.1 eV per atom above the lowest, with another gap and another ranking of the magnetic orders. In our tests, r²SCAN's volumes for metals with moments on uranium, plutonium or americium ran from 6% too small to 15% too large.", "The moments on neptunium are the spins alone, without the orbital moment, which opposes the spin and is usually as large or larger. The real moments on neptunium, and their order, may be quite different, and in many such metals they vanish.", "Neptunium has no stable isotope, so this crystal is radioactive.", "r²SCAN+rVV10 can give a metal moments that are too large, or that the real one lacks, and can choose the wrong order."], "structure": {"cell": {"a": 15.653, "b": 4.086, "c": 8.331, "beta": 121.06}, "sites": [["Li", "4i", 0.1177, 0, 0.68], ["Cu", "4i", 0.313, 0, 0.0115], ["Np", "2a", 0, 0, 0], ["Te", "4i", 0.2301, 0, 0.2203], ["Te", "4i", 0.4948, 0, 0.7231]], "relaxed_in": "r²SCAN+rVV10", "before_relaxation": {"source": "a calculated one from the Alexandria database", "space_group": "C2/m", "cell": {"a": 15.509, "b": 4.147, "c": 8.493, "beta": 119.84}, "sites": [["Li", "4i", 0.1231, 0, 0.7161], ["Cu", "4i", 0.3165, 0, 0.0104], ["Np", "2a", 0, 0, 0], ["Te", "4i", 0.2271, 0, 0.2149], ["Te", "4i", 0.4941, 0, 0.7298]]}}, "values": {"formation_energy_eV_per_atom": -0.753, "energy_above_hull_meV_per_atom": 67, "cohesive_energy_eV_per_atom": 3.69, "band_gap_eV": 0.0, "states_at_fermi_level_per_eV_per_atom": 0.3, "unenhanced_sommerfeld_coefficient_mJ_per_K2_per_mol_of_atoms": 0.7, "density_g_per_cm3": 6.46, "volume_Å3_per_atom": 25.36, "magnetic_order": "ferromagnetic", "kind_of_order_is_decided_in_this_method": true, "net_moment_μB_per_formula_unit": 3.3, "formation_energy_with_spin_orbit_eV_per_atom": -0.737, "band_gap_with_spin_orbit_eV": 0.0, "states_at_fermi_level_with_spin_orbit_per_eV_per_atom": 0.34, "dimensions_of_bonding": 2, "is_polar": false, "nearest_neighbours_Å": {"Cu–Te": 2.65, "Li–Cu": 2.87, "Np–Te": 3.05}, "neighbours": {"Li": "3 Cu (1 at 2.87 and 2 at 3.01 Å), 6 Te (2 at 2.92, 2 at 2.95 and 2 at 3.53 Å) and 1 Li at 3.34 Å [1 more Te at 3.90 Å]", "Cu": "4 Te (3 at 2.65 and 1 at 2.66 Å), 2 Cu at 2.78 Å and 3 Li (1 at 2.87 and 2 at 3.01 Å) [CuTe₄ tetrahedron, angles 100 to 117°]", "Np": "6 Te (4 at 3.05 and 2 at 3.09 Å) [NpTe₆ octahedron, angles 84 to 96°]", "Te1": "3 Cu at 2.65 Å, 2 Li at 2.92 Å and 1 Np at 3.09 Å", "Te2": "1 Cu at 2.66 Å, 4 Li (2 at 2.95 and 2 at 3.53 Å) and 2 Np at 3.05 Å"}, "shortest_distances_of_other_pairs_Å": {"Cu–Np": 3.61, "Li–Np": 3.95}, "lowest_mixture_of_other_formulas": [{"formula": "NpTe3", "space_group": "Cmcm", "share_of_atoms": 0.444, "formation_energy_eV_per_atom": -0.961, "structure_is_from": "the Materials Project"}, {"formula": "Li2Te", "space_group": "Fm-3m", "share_of_atoms": 0.333, "formation_energy_eV_per_atom": -1.178, "structure_is_from": "the Materials Project"}, {"formula": "Cu", "share_of_atoms": 0.222}], "energy_above_that_mixture_meV_per_atom": 67}, "notes_on_the_results": {"notes": ["Through its 6 Te, Li shares faces with 3 Li, edges with 2 Li, 3 Cu and 2 Np, and corners with 4 Cu and 6 Np. Through its 4 Te, Cu shares edges with 3 Li, 2 Cu and 2 Np, and corners with 4 Li, 2 Cu (Cu–Te–Cu 101°) and 1 Np. Through its 6 Te, Np shares edges with 4 Li, 4 Cu and 2 Np, and corners with 12 Li and 2 Cu.", "The strongest bonds, judged by their lengths, form layers, and the shortest contact between those is Li–Li at 3.34 Å.", "Its electrons could fill whole bands, but these overlap the next by at least 0.83 eV. DFT can miss strong correlation in the 5f bands of neptunium, so the real states at the Fermi level may be quite different."]}, "run_times": {"relaxation_and_ground_state": ["The learned potential PET-OMat, first guess at the structure, which DFT may not use (9 atoms): 9 s on 4 vCPUs (AMD EPYC).", "r²SCAN+rVV10 single point (9 atoms, 48 k-points, spin-polarised): 2.1 min on 4 vCPUs (Intel Xeon).", "r²SCAN+rVV10 single point, 11 runs (spin-polarised): from 20 s (9 atoms, 135 k-points, light settings) to 17 min (36 atoms, 36 k-points, light settings) on 16 vCPUs (Intel Xeon), summing to 31 min.", "r²SCAN+rVV10 relaxation, 4 runs (spin-polarised): from 5.4 min (18 atoms, 200 k-points, 4 steps) to 10 min (9 atoms, 189 k-points, 14 steps) on 16 vCPUs (Intel Xeon), summing to 28 min.", "r²SCAN+rVV10 relaxation, 2 runs (18 atoms, spin-polarised): 9.6 min (84 k-points, 8 steps) and 9.7 min (200 k-points, 4 steps) on 32 vCPUs (Intel Xeon).", "r²SCAN+rVV10 single point with band energies, 3 runs (9 atoms, 400 k-points, spin-polarised): from 2.2 min (bands at 34 k-points) to 3.1 min (bands at 296 k-points) on 16 vCPUs (Intel Xeon), summing to 7.9 min.", "r²SCAN+rVV10 single point with density of states (9 atoms, 108 k-points, 864-point k-mesh for the density of states, spin-polarised): 78 s on 16 vCPUs (Intel Xeon).", "r²SCAN+rVV10+SOC single point with density of states (9 atoms, 108 k-points, 864-point k-mesh for the density of states): 3.6 min on 16 vCPUs (AMD EPYC).", "Together these used 29 vCPU-hours."]}}